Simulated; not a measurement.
{"formula": "C14H8Cl4K2O5", "space_group": "C2/c", "property": "Bader charges", "method": {"name": "r²SCAN+rVV10, with Bader's analysis of the density", "program": "our DFT code", "known_error": "In our tests on over 100 crystals, our DFT code's and VASP's mean charges of an element differed by 0.01 e in the median, and by about 0.3 e at most, in perchlorates, where our DFT code's match a calculation with all the electrons."}, "notes": ["Sites are numbered by element in the order of the structure's list, and are given only where an element's atoms differ by 0.05 e or more.", "A Bader charge is not an oxidation state: in a salt it's usually smaller, and in an alloy it also counts how the atoms share the space.", "Our own script averages the atoms' charges, and gives any maximum of the density on a bond between two like atoms of a non-metal or metalloid to those atoms.", "The remaining notes are on the crystal's structure and ground state.", "The gap in r²SCAN+rVV10 is typically 20 to 30% too narrow, by our tests."], "values": {"mean_charges_e": {"K": 0.88, "H": 0.23, "C": 0.28, "O": -1.3, "Cl": -0.25}, "charges_of_unlike_sites_e": {"H1": 0.62, "H2": 0.09, "H3": 0.09, "H4": 0.1, "C1": 1.77, "C2": 0.01, "C3": -0.01, "C4": 0.05, "C5": 0.02, "C6": 0.06, "C7": 0.05}, "mean_basin_volumes_Å3": {"K": 20.0, "H": 4.9, "C": 9.5, "O": 17.9, "Cl": 28.5}}, "structure": {"cell": {"a": 31.511, "b": 4.124, "c": 12.873, "beta": 94.52}, "sites": [["K", "8f", 0.0325, 0.2235, 0.3938], ["H", "8f", 0.0219, 0.3519, 0.7247], ["H", "8f", 0.1129, 0.057, 0.7583], ["H", "8f", 0.187, 0.2615, 0.7707], ["H", "8f", 0.2066, 0.2095, 0.9809], ["C", "8f", 0.071, 0.2874, 0.1127], ["C", "8f", 0.1168, 0.1814, 0.1124], ["C", "8f", 0.1336, -0.0001, 0.6976], ["C", "8f", 0.1439, 0.2496, 0.0346], ["C", "8f", 0.175, 0.1142, 0.7053], ["C", "8f", 0.186, 0.1466, 0.0412], ["C", "8f", 0.2009, 0.0373, 0.6265], ["O", "4e", 0, 0.792, 0.25], ["O", "8f", 0.0475, 0.2779, 0.029], ["O", "8f", 0.0591, 0.3701, 0.2002], ["Cl", "8f", 0.1273, 0.4753, 0.9243], ["Cl", "8f", 0.2469, 0.3258, 0.3651]], "relaxed_in": "r²SCAN+rVV10", "starting_structure": "a measured one from the Crystallography Open Database"}, "ground_state": {"method": "r²SCAN+rVV10", "program": "our DFT code", "energy_above_hull_meV_per_atom": 253, "magnetic_order": "none"}, "run_times": {"this_property": ["Our DFT code, r²SCAN+rVV10 single point with Bader charges (66 atoms, 60 k-points): 42 s on 16 vCPUs (AMD EPYC)."]}}